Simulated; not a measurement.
{"formula": "LaSc2Cu9", "space_group": "P6_3/mmc", "property": "Bader charges", "method": {"name": "r²SCAN, with Bader's analysis of the density", "program": "our DFT code", "known_error": "In our tests on over 100 crystals, our DFT code's and VASP's mean charges of an element differed by 0.01 e in the median, and by about 0.3 e at most, in perchlorates, where our DFT code's match a calculation with all the electrons."}, "notes": ["Sites are numbered by element in the order of the structure's list, and are given only where an element's atoms differ by 0.05 e or more.", "A Bader charge is not an oxidation state: in a salt it's usually smaller, and in an alloy it also counts how the atoms share the space.", "Our own script averages the atoms' charges, and gives any maximum of the density on a bond between two like atoms of a non-metal or metalloid to those atoms.", "Electrons between the atoms, as in an electride, count as an atom's unless the density has a maximum there."], "values": {"mean_charges_e": {"La": 1.42, "Sc": 1.53, "Cu": -0.5}, "charges_of_unlike_sites_e": {"Cu1": -0.67, "Cu2": -0.33, "Cu3": -0.29, "Cu4": -0.53}, "mean_basin_volumes_Å3": {"La": 20.5, "Sc": 11.7, "Cu": 15.3}}, "structure": {"cell": {"a": 5.083, "c": 16.222}, "sites": [["La", "2c", "1/3", "2/3", 0.25], ["Sc", "4f", "1/3", "2/3", 0.0307], ["Cu", "2a", 0, 0, 0], ["Cu", "2b", 0, 0, 0.25], ["Cu", "2d", "1/3", "2/3", 0.75], ["Cu", "12k", 0.1681, 0.3362, 0.6218]], "relaxed_in": "r²SCAN", "starting_structure": "a calculated one from the Alexandria database"}, "ground_state": {"method": "r²SCAN", "program": "our DFT code", "energy_above_hull_meV_per_atom": 33, "magnetic_order": "none"}, "run_times": {"this_property": ["Our DFT code, r²SCAN single point with Bader charges (24 atoms, 300 k-points): 47 s on 16 vCPUs (Intel Xeon)."]}}